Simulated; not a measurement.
{"formula": "CuFe2Cl6", "space_group": "Cc", "property": "refractive index and optical absorption", "method": {"name": "r²SCAN+U+rVV10 by independent particles, moved to HSE06's gap, without excitons, local fields, phonons or spin–orbit coupling", "program": "dft", "known_error": "We have no test on magnets, and in our tests on 54 other crystals with direct gaps over 1.2 eV, it missed the refractive index measured below the gap by 3% on average."}, "notes": ["HSE06 can hold up moments and open a false gap in a compound that is really a metal, as many with one d electron or a mixed valence are.", "The onsets share the error of HSE06's gap. In our tests on 44 magnetic insulators of 3d metals, HSE06 missed the measured gap, mostly an edge of absorption, by 0.7 eV on average, and was usually too wide.", "Coordinates of k are in the reciprocal axes of the conventional cell.", "The remaining notes are on the crystal's structure and ground state.", "r²SCAN binds monovalent Cu in halides too weakly against divalent Cu and the metal, by 0.3 to 0.5 eV for each Cu atom in our tests against measurement. So it makes the real CuCl, CuBr and CuI unstable, and halides with less Cu too stable.", "r²SCAN+U+rVV10 can choose the wrong magnetic order, or give one to a crystal that really has none.", "With a U, an order of the d orbitals can distort a crystal far more than it really does."], "caution": "Some of these results are doubtful; see the notes after them.", "structure": {"cell": {"a": 12.822, "b": 11.415, "c": 6.241, "beta": 109.68}, "sites": [["Cu", "4a", 0, 0.166, 0], ["Fe", "4a", 0.1974, 0.4103, 0.0454], ["Fe", "4a", 0.3021, 0.0965, 0.4359], ["Cl", "4a", 0.1136, 0.096, 0.335], ["Cl", "4a", 0.1239, 0.2419, 0.8551], ["Cl", "4a", 0.125, 0.4225, 0.3425], ["Cl", "4a", 0.368, 0.0764, 0.1352], ["Cl", "4a", 0.3706, 0.2615, 0.6417], ["Cl", "4a", 0.3859, 0.4065, 0.1594]], "relaxed_in": "r²SCAN+U+rVV10 (U = 2.5 eV on Fe)", "starting_structure": "a calculated one from the Alexandria database"}, "values": {"refractive_index_at_long_wavelengths": 2.16, "electronic_permittivity": 4.67, "refractive_index_at_589_nm": 1.59, "refractive_index_at_589_nm_by_polarisation": {"at 31° from a": 1.26, "along b": 1.49, "at 11° from c": 1.94}, "birefringence_at_long_wavelengths": 0.489, "birefringence_at_589_nm": 0.673, "abbe_number": null, "onset_of_direct_absorption_at_1_per_μm_eV": 1.36, "onset_above_band_gap_eV": 0.01, "onset_of_direct_absorption_at_10_per_μm_eV": 1.36, "direct_absorption_at_589_nm_per_μm": 2.5, "efficiency_of_an_ideal_solar_cell_0.5_μm_thick_by_direct_absorption_percent": 25.9}, "ground_state": {"method": "r²SCAN+U+rVV10", "program": "dft", "energy_above_hull_meV_per_atom": 100, "magnetic_order": "antiferromagnetic"}, "notes_on_the_results": {"notes": ["Every transition is moved up by 0.73 eV, which makes the least direct gap 1.36 eV, as in HSE06. That is also its band gap, to within 0.02 eV.", "The transition across r²SCAN+U+rVV10's least direct gap, at the zone-boundary point k = (0.5, 0.5, −0.5), is weak: its Kane energy 2|p|²/m is 0.02 eV, as a mean over polarisations. No transition at that point up to 3.0 eV higher has a mean Kane energy of 1 eV. But absorption is strong just above that gap, so the transition across the least direct gap doesn't describe the edge.", "Up to 8 eV, the mean ε₂, smoothed by 0.1 eV, has peaks of 9.6 at 1.5 eV, 0.45 at 2.1 eV and 0.63 at 3.1 eV.", "Light of 589 nm lies above the direct gap, so the index there is the real part of a complex one, which we haven't tested and which can change fast with the wavelength. The mean index rises by 0.3397 from 656 to 486 nm, for an Abbe number of 1.8, which doesn't count, since the crystal absorbs at or near those wavelengths.", "Sunlight (AM1.5G) offers 34.9 mA/cm² above the band gap of 1.35 eV, of which a film 500 nm thick on a mirror, with no reflection at its front, absorbs 27.0. With only the radiative loss of a perfect absorber with that gap, a film's efficiency would be 25.9%. That is as uncertain as the absorption near the edge.", "The shift exceeds the gap that it corrects, so the strength of the absorption near the edge is uncertain. Where that absorption is strong, the index is uncertain too, even at long wavelengths. In a magnet one shift for all transitions is crude, and those within an ion's own shell, which colour many such crystals, are missing.", "The remaining notes are on the crystal's structure and ground state.", "The crystal's relaxation began in space group C2/c with 18 atoms in the primitive cell, and didn't keep that symmetry.", "In rougher runs, whose k-points may differ, another magnetic order lies only 1.0 meV per Cu or Fe atom below the one that is given, and has a gap in r²SCAN+U+rVV10 that is about 0.3 eV narrower.", "The crystal has moments on Cu, which has no U, and in our tests on such compounds the gap in r²SCAN+U+rVV10 was typically a third of HSE06's."]}, "run_times": {"this_property": ["HSE06 single point with band energies (18 atoms, 18 k-points, bands at 4 k-points, spin-polarised): 99 s on 16 vCPUs (AMD EPYC).", "r²SCAN+U+rVV10 single point with independent-particle optics (18 atoms, 96 k-points, 48-point k-mesh for the optics, 193 bands, k·p interpolation between the k-points, spin-polarised): 2.1 min on 16 vCPUs (Intel Xeon).", "r²SCAN+U+rVV10 single point with independent-particle optics (18 atoms, 96 k-points, 1 k-point for the optics, 47 empty bands, spin-polarised): 8.2 min on 16 vCPUs (Intel Xeon).", "Together these used 3.2 vCPU-hours."]}}